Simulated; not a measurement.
{"material": "amorphous Al₆₈Mg₃₂ oxynitride with 17% N", "family": "amorphous high-κ oxides", "design": {"base": "Al", "second": "Mg", "second_percent": 32, "third": null, "third_percent": 0, "fourth": null, "fourth_percent": 0, "nitrogen": 17}, "nominal_atomic_percent": {"Al": 30.42, "Mg": 14.32, "N": 9.39, "O": 45.86}, "method": "The learned potential PET-MAD-S 1.6 cooled 6 melts of about 98 atoms (starting temperature 3400 to 4000 K) at 76 to 87 K/ps, with its pressure corrected to DFT's, to 45% of their starting temperature, and then to 300 K in a few ps. r²SCAN+rVV10 then relaxed each glass's atoms and volume at 0 K. Springs kept the hot anions from pairing. So fast a quench leaves more disorder than a real glass has, and the composition may really crystallise or unmix. VASP then calculated the cells in r²SCAN+rVV10 at one k-point, without spin. A cell counts as relaxed if no force is over 0.15 eV/Å. A learned potential proposes how the ions follow a strain or a field, and directions in which it slides are pinned. That can leave one cell's modulus a fifth too high. The moduli are Voigt's averages, an upper bound. Neighbours are counted within 1.32 times the cation's usual distance to its three nearest anions, and their means are over the cations. The mean bond length averages each kind of bond's median. The formation energy is from the elements' crystals and molecules, whose runs had their own cutoff and k-meshes, with no correction. The electrons' responses are plain r²SCAN's. The spectrum is of independent electrons on a finer mesh, with the empty bands raised by HSE06's shift. Tauc's line is fitted where α is 30,000 to 200,000 per cm, and no gap is given where it ends well below the cells' lowest transitions. The index is at 633 nm, from ε∞ in a finite field, with that spectrum's dispersion.", "check_against_measurements": {"summary": "Against measurements on dense films and bulk glasses of oxides and oxynitrides, this method's mean error, and its root-mean-square error in a change, were: density 1% low and 5% (45 cases); Young's modulus 18% low and 21% (29 cases); index 1% high and 3% (34 cases); dielectric constant κ 3% low and 37% (76 cases); Tauc gap 13% low and 23% (31 cases, and 1 with no value). Over amorphous materials of all sorts, they were 1% high and 2% for 50 bond lengths, and 1% high and 13% for 53 coordination numbers. No formation energy or thermal conductivity was compared.", "properties": {"density": {"bar": "met", "least_change_taken_as_resolved": "12%"}, "Young's modulus": {"bar": "missed, with an error in a change of 21% (23% among films), against a bar of 11% and 64% for predicting no change", "least_change_taken_as_resolved": "26%"}, "refractive index": {"bar": "missed, with an error in a change of 4.1% among films, against a bar of 3.5% and 19% for predicting no change", "least_change_taken_as_resolved": "7%"}, "dielectric constant κ": {"bar": "missed, with an error in a change of 37% (45% among films), against a bar of 15% and 90% for predicting no change", "least_change_taken_as_resolved": "57%"}, "Tauc gap": {"bar": "missed, with an error in a change of 23%, against a bar of 9% and 39% for predicting no change", "least_change_taken_as_resolved": "26%"}, "mean bond length": {"bar": "missed, with an error in a change of 2.7% among films, against a bar of 2% and 22% for predicting no change", "least_change_taken_as_resolved": "4%"}, "mean coordination number": {"bar": "missed, with an error in a change of 13% (15% among films), against a bar of 10% and 69% for predicting no change", "least_change_taken_as_resolved": "17%"}}}, "density_g_per_cm3": {"mean": 2.97, "standard_error": 0.043, "cells": 6}, "youngs_modulus_gpa": {"mean": 145.616, "standard_error": 4.222, "cells": 6}, "refractive_index": {"mean": 1.729, "standard_error": 0.01, "cells": 4}, "static_dielectric_constant": {"mean": 8.796, "standard_error": 0.389, "cells": 4}, "tauc_gap_ev": {"mean": 4.321, "standard_error": 0.171, "cells": 4}, "mean_coordination": {"mean": 4.335, "standard_error": 0.046, "cells": 6}, "mean_bond_length_angstrom": {"mean": 1.887, "standard_error": 0.004, "cells": 6}, "formation_energy_ev_per_atom": {"mean": -2.785, "standard_error": 0.007, "cells": 6}, "reuss_lower_bound_on_youngs_modulus_gpa": 136.047, "neighbours": {"Al": {"N": {"number": 0.961, "median_distance_angstrom": 1.854}, "O": {"number": 3.196, "median_distance_angstrom": 1.788}}, "Mg": {"N": {"number": 0.595, "median_distance_angstrom": 2.13}, "O": {"number": 4.119, "median_distance_angstrom": 2.033}}, "N": {"Al": {"number": 3.127, "median_distance_angstrom": 1.854}, "Mg": {"number": 0.909, "median_distance_angstrom": 2.13}}, "O": {"Al": {"number": 2.119, "median_distance_angstrom": 1.788}, "Mg": {"number": 1.281, "median_distance_angstrom": 2.033}}}, "spectrum": {"note": "Near and below the gap it includes the defect states that so fast a quench leaves.", "photon_energy_ev": [3.3, 3.8, 4.3, 4.8, 5.3, 5.8, 6.3, 6.8, 7.3], "epsilon_2": [0.0, 0.004, 0.044, 0.079, 0.218, 0.418, 0.609, 0.823, 1.115]}, "notes_on_the_results": {"remarks": ["HSE06's highest filled and lowest empty levels at Γ, which may be a defect's, lie 3.65, 4.33, 3.52, 4.07 eV apart in the cells. It puts the six levels on each side of the gap 0.94 eV further apart, on average, than r²SCAN does.", "Tauc's line is fitted to the cells' mean r²SCAN spectrum of independent electrons, raised by that much, where α is 30,000 to 200,000 cm⁻¹. α first reaches 10,000 cm⁻¹ at 4.80 eV and 100,000 cm⁻¹ at 6.35 eV.", "The cells' own indices are 1.721, 1.734, 1.708, 1.754, and those cells' mean density is 2.938 g/cm³."]}, "run_times": ["melt and quench on the learned potential PET-MAD-S 1.6 (with VASP's single points, to correct its pressure), 6 runs (96 to 101 atoms): 5,294 to 5,699 s each on 4 vCPUs (AMD EPYC).", "r²SCAN+rVV10 relaxation in VASP, 6 runs (96 to 101 atoms): 172 to 317 s each on 16 vCPUs (AMD EPYC, Intel Xeon).", "r²SCAN response to a field in VASP, 4 runs (96 to 101 atoms): 393 to 835 s each on 16 vCPUs (AMD EPYC, Intel Xeon).", "r²SCAN+rVV10 force constants in VASP, 4 runs (96 to 101 atoms): 337 to 1,218 s each on 16 vCPUs (AMD EPYC, Intel Xeon).", "r²SCAN+rVV10 elastic constants in VASP, 6 runs (96 to 101 atoms): 493 to 762 s each on 16 vCPUs (AMD EPYC, Intel Xeon).", "HSE06 levels in VASP, 4 runs (96 to 101 atoms): 76 to 155 s each on 16 vCPUs (AMD EPYC, Intel Xeon).", "r²SCAN optical spectrum in VASP, 4 runs (96 to 101 atoms): 322 to 430 s each on 16 vCPUs (AMD EPYC)."]}